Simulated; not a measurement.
{"material": "amorphous SiO₂/largely crystalline HfO₂ with an oxide layer of 75% Ce and 25% Nb", "family": "dipole layers between amorphous silica and largely crystalline hafnia", "design": {"dopant": "Nb", "codopant": "Ce", "share": 75}, "added_cations_1e14_per_cm2": {"Ce": 5.44, "Nb": 1.81}, "method": "Learned potentials made this structure. NEP89 quenched the two films, and PET-MAD relaxed them, and then, with every mass set to 25 u, melted the middle of the stack at 5000 K, held it at 3200 K for 4.5 ps, cooled it to 1400 K in 9 ps and then to 100 K, and relaxed it. r²SCAN at 500 eV (PAW, Γ point, dipole correction) then relaxed it for up to 12 steps, towards 0.12 eV/Å. Atoms tagged 0 stayed where the potentials put them, and those tagged 2 moved as one body. The undoped stacks' and crystalline oxides' values were calculated beforehand in the DFT code, with the same PAW files. A threshold shift is the vacuum step of a blank, which is the same stack with a layer of HfO₂, less this stack's.", "check_against_measurements": "This method missed its check: for six elements, differences between mean shifts were 0.32 V off, where 0.25 was allowed and predicting no change gives 0.44. That supports a large change's direction, and not its size. The other quantities are unchecked. No measured shift was compared for Ce. No measured shift was compared for Nb.", "limits": "There is no silicon channel, gate metal or fixed charge, and the layer was put at the interface by hand. The potentials have no explicit long-range electrostatics. PET-MAD's energies favour large dipoles more than r²SCAN's do, so it probably exaggerates differences between layers. The slab's free faces can set its gap. The melt's height is fixed by an assumed volume for each oxide, which the added thickness mostly repeats.", "note": "This is one small glass. Its step scatters from glass to glass by 0.6 to 1.2 V, depending on the layer, so only the mean of many is a prediction. A state's shares are as the DFT code divides it among the atoms, and another division would give other shares.", "zero_of_the_shifts": "The blank only adds HfO₂ to HfO₂, which should shift nothing, yet its vacuum step lies 0.26 ± 0.05 V from that of the stack with no layer, for an unknown cause. So the zero of these shifts is unsure by about that much, and those from the blank were mostly more negative than the measured ones.", "threshold_shift_of_all_cells_V": {"mean": -0.548, "standard_error": 0.058, "cells": 121, "mean_from_the_stack_with_no_layer": -0.285}, "r2SCAN": {"vacuum_step_hafnia_less_silica_eV": -0.053, "slab_gap_eV": 1.033, "highest_filled_state_shares": {"O": 0.96, "Si": 0.0, "Hf": 0.04, "Ce": 0.0, "Nb": 0.0}, "lowest_empty_state_shares": {"O": 0.03, "Si": 0.0, "Hf": 0.0, "Ce": 0.97, "Nb": 0.0}, "threshold_shift_V": -1.001, "largest_force_left_eV_per_angstrom": 0.082, "dopants": {"Ce": {"effective_coordination_number": 4.6, "oxygen_bond_angstrom": 2.211, "share_of_its_oxygens_on_Si": 0.19, "share_of_its_oxygens_on_Hf": 0.67}, "Nb": {"effective_coordination_number": 4.08, "oxygen_bond_angstrom": 1.881, "share_of_its_oxygens_on_Si": 0.0, "share_of_its_oxygens_on_Hf": 0.44}}, "Si_O_Si_bridges": 45, "oxygens_on_one_Si": 6, "O_O_bonds": 0}, "structure_from_the_learned_potentials": {"cell_angstrom": [10.5, 10.5, 30.0], "elements": "O Si O O O Si Si Si Si O O Si O O Si O O Si O O O Si O O O O O Si Si Si O O O O O Si O Si O Si O O O Si Si O O O Si Si O O Si O Si O O O O O O Si O O Si O O O O O O Si Hf O O Hf O Hf O Hf O O Hf O Hf O O O O O Hf Hf Hf O O Hf O O O Hf O Hf O Hf O O O O Hf Hf Hf Hf O Hf O O O Hf O O O O O Hf O Hf O O O O Hf O O O O Hf O O O O O Hf O O Ce O Ce O O O O Nb Ce O O O O Ce O O Ce O O Ce O O O Nb O", "tags": "0001011010000111101011011110001101000101110000011001111010000110010101112222112111222211111122212211222211112211122221122121221111122111212222111111111111111111111111111", "positions_angstrom": [[9.705, 2.914, 5.456], [5.353, 4.503, 6.866], [2.316, 9.972, 5.98], [6.213, 3.322, 10.639], [0.91, 6.389, 7.796], [9.114, 6.252, 12.92], [7.383, 2.958, 13.885], [0.956, 6.766, 6.197], [0.969, 4.633, 13.488], [6.154, 0.969, 8.062], [7.594, 1.298, 5.894], [10.492, 2.656, 8.606], [0.578, 3.699, 7.51], [6.377, 8.522, 9.744], [5.184, 3.22, 11.91], [1.597, 7.692, 9.855], [3.903, 1.781, 9.514], [9.18, 1.547, 6.232], [5.559, 0.21, 10.452], [6.654, 5.392, 6.487], [2.146, 2.659, 11.127], [2.395, 1.496, 10.012], [1.204, 1.643, 8.984], [7.812, 9.594, 11.666], [6.019, 3.735, 13.249], [4.523, 1.88, 12.495], [9.114, 5.095, 11.743], [7.882, 5.614, 7.493], [3.874, 9.891, 6.517], [2.011, 6.292, 8.982], [10.307, 5.728, 13.955], [6.382, 6.016, 10.246], [5.508, 2.968, 6.349], [1.654, 5.197, 12.107], [10.183, 0.298, 5.883], [0.75, 9.684, 6.446], [4.953, 0.424, 5.814], [7.297, 7.224, 9.648], [9.308, 1.839, 7.831], [2.523, 4.252, 11.151], [10.279, 9.472, 10.589], [4.078, 4.363, 11.559], [0.666, 5.363, 5.374], [6.073, 1.426, 6.496], [3.725, 6.947, 6.679], [9.153, 5.271, 6.648], [5.13, 4.514, 8.488], [2.199, 4.884, 9.682], [9.491, 3.498, 11.736], [10.303, 4.247, 6.189], [4.221, 5.457, 6.222], [9.892, 3.108, 10.154], [1.102, 9.249, 9.65], [8.281, 2.668, 12.535], [6.316, 4.539, 9.59], [3.804, 10.355, 8.081], [0.162, 3.33, 12.875], [2.442, 7.147, 5.743], [4.506, 8.368, 6.442], [0.769, 9.697, 8.079], [0.193, 8.203, 5.98], [6.265, 9.399, 11.117], [7.888, 4.653, 19.009], [7.91, 7.113, 8.143], [4.909, 0.551, 9.031], [2.34, 1.433, 14.357], [7.689, 4.542, 8.714], [10.219, 2.696, 16.134], [3.37, 6.848, 8.276], [2.198, 10.365, 10.394], [8.631, 7.412, 10.51], [9.131, 8.666, 11.391], [0.894, 6.59, 24.188], [0.886, 2.588, 22.62], [0.894, 5.113, 22.804], [4.392, 1.336, 24.2], [8.58, 1.491, 20.055], [6.652, 0.904, 16.733], [2.644, 5.439, 24.62], [0.79, 8.51, 20.485], [10.5, 5.105, 17.92], [2.768, 3.189, 16.54], [6.142, 3.999, 23.094], [6.144, 0.188, 24.626], [0.89, 1.333, 24.199], [7.89, 10.366, 22.805], [2.551, 4.453, 20.998], [2.7, 9.128, 20.999], [3.047, 5.159, 18.484], [4.916, 3.245, 18.972], [3.648, 7.35, 18.792], [3.185, 2.209, 18.299], [7.893, 6.589, 24.19], [4.389, 7.837, 22.612], [0.892, 10.368, 22.798], [6.983, 2.761, 19.547], [2.641, 2.63, 24.574], [7.887, 2.589, 22.614], [1.713, 7.15, 19.34], [7.831, 8.225, 17.176], [6.145, 7.879, 24.568], [7.892, 1.338, 24.198], [4.393, 10.364, 22.811], [2.642, 3.997, 23.098], [10.042, 3.961, 20.846], [6.181, 9.394, 21.0], [4.24, 9.233, 18.698], [7.224, 6.383, 16.453], [6.142, 9.251, 23.096], [9.641, 9.254, 23.084], [6.313, 5.809, 14.828], [4.381, 4.666, 20.265], [6.861, 1.711, 14.814], [4.393, 6.584, 24.195], [2.636, 7.882, 24.565], [9.635, 2.633, 24.576], [7.888, 7.839, 22.605], [2.988, 5.236, 16.376], [7.798, 7.969, 19.143], [9.643, 5.444, 24.618], [4.392, 5.113, 22.805], [6.085, 0.898, 19.502], [9.643, 7.884, 24.555], [4.39, 10.252, 20.355], [4.389, 2.585, 22.615], [2.641, 9.25, 23.09], [2.133, 4.366, 14.519], [9.546, 8.077, 16.336], [10.035, 6.612, 20.415], [5.005, 6.496, 19.926], [0.916, 5.042, 19.728], [9.644, 0.189, 24.616], [6.142, 5.438, 24.618], [9.419, 9.273, 21.005], [7.448, 2.548, 17.555], [7.793, 10.076, 19.936], [2.638, 0.187, 24.619], [4.983, 7.342, 14.515], [7.892, 5.116, 22.802], [0.894, 7.838, 22.601], [6.139, 2.63, 24.569], [9.64, 4.001, 23.099], [6.247, 4.135, 20.989], [1.37, 3.019, 19.051], [0.392, 1.689, 20.401], [7.626, 6.444, 13.45], [8.936, 4.292, 16.978], [4.202, 6.962, 16.937], [6.202, 9.285, 16.408], [2.07, 8.904, 13.292], [1.624, 6.572, 15.917], [4.453, 8.671, 15.705], [3.475, 10.16, 12.74], [0.679, 10.326, 19.608], [2.688, 8.994, 16.056], [3.164, 1.276, 20.071], [0.11, 10.423, 15.272], [7.995, 6.204, 20.496], [1.907, 0.886, 17.336], [5.199, 8.904, 12.176], [0.776, 8.246, 15.101], [7.967, 10.232, 17.873], [4.748, 4.615, 15.461], [4.137, 2.461, 14.909], [9.696, 7.818, 12.679], [4.761, 1.461, 16.877], [7.817, 4.154, 14.889], [1.028, 1.386, 15.814], [4.544, 10.256, 14.585]]}, "structure_after_r2SCAN": {"cell_angstrom": [10.5, 10.5, 30.0], "elements": "O Si O O O Si Si Si Si O O Si O O Si O O Si O O O Si O O O O O Si Si Si O O O O O Si O Si O Si O O O Si Si O O O Si Si O O Si O Si O O O O O O Si O O Si O O O O O O Si Hf O O Hf O Hf O Hf O O Hf O Hf O O O O O Hf Hf Hf O O Hf O O O Hf O Hf O Hf O O O O Hf Hf Hf Hf O Hf O O O Hf O O O O O Hf O Hf O O O O Hf O O O O Hf O O O O O Hf O O Ce O Ce O O O O Nb Ce O O O O Ce O O Ce O O Ce O O O Nb O", "tags": "0001011010000111101011011110001101000101110000011001111010000110010101112222112111222211111122212211222211112211122221122121221111122111212222111111111111111111111111111", "positions_angstrom": [[9.705, 2.914, 5.456], [5.353, 4.503, 6.866], [2.316, 9.972, 5.98], [6.299, 3.26, 10.589], [0.91, 6.389, 7.796], [9.272, 6.241, 12.954], [7.586, 2.86, 13.873], [0.956, 6.766, 6.197], [1.129, 4.612, 13.473], [6.154, 0.969, 8.062], [7.594, 1.298, 5.894], [10.492, 2.656, 8.606], [0.578, 3.699, 7.51], [6.41, 8.508, 9.712], [5.319, 3.142, 11.895], [1.596, 7.694, 9.847], [3.912, 1.779, 9.504], [9.18, 1.547, 6.232], [5.559, 0.174, 10.439], [6.654, 5.392, 6.487], [2.201, 2.657, 11.12], [2.402, 1.494, 10.004], [1.204, 1.643, 8.984], [7.826, 9.559, 11.66], [6.219, 3.593, 13.203], [4.649, 1.797, 12.448], [9.248, 5.091, 11.77], [7.882, 5.614, 7.493], [3.874, 9.891, 6.517], [2.011, 6.292, 8.982], [10.51, 5.743, 13.955], [6.401, 5.998, 10.257], [5.508, 2.968, 6.349], [1.843, 5.202, 12.126], [10.183, 0.298, 5.883], [0.75, 9.684, 6.446], [4.953, 0.424, 5.814], [7.318, 7.202, 9.653], [9.308, 1.839, 7.831], [2.646, 4.235, 11.134], [10.279, 9.477, 10.574], [4.208, 4.285, 11.531], [0.666, 5.363, 5.374], [6.073, 1.426, 6.496], [3.725, 6.947, 6.679], [9.153, 5.271, 6.648], [5.13, 4.514, 8.488], [2.259, 4.889, 9.684], [9.614, 3.494, 11.734], [10.303, 4.247, 6.189], [4.221, 5.457, 6.222], [9.945, 3.132, 10.136], [1.102, 9.25, 9.648], [8.464, 2.588, 12.503], [6.324, 4.524, 9.59], [3.804, 10.355, 8.081], [0.307, 3.336, 12.85], [2.442, 7.147, 5.743], [4.506, 8.368, 6.442], [0.769, 9.697, 8.079], [0.193, 8.203, 5.98], [6.289, 9.366, 11.089], [8.382, 4.485, 18.923], [7.91, 7.113, 8.143], [4.909, 0.551, 9.031], [2.668, 1.207, 14.325], [7.689, 4.542, 8.714], [10.631, 2.603, 16.09], [3.37, 6.848, 8.276], [2.205, 10.363, 10.38], [8.656, 7.386, 10.506], [9.156, 8.639, 11.388], [1.417, 6.462, 24.125], [1.408, 2.46, 22.557], [1.417, 4.985, 22.741], [4.915, 1.208, 24.137], [9.04, 1.32, 20.004], [7.064, 0.706, 16.978], [3.166, 5.311, 24.557], [1.32, 8.311, 20.429], [10.981, 4.888, 17.902], [3.111, 2.94, 16.386], [6.664, 3.871, 23.031], [6.667, 0.059, 24.563], [1.413, 1.204, 24.136], [8.413, 10.238, 22.742], [3.07, 4.264, 20.925], [3.21, 8.986, 20.929], [3.498, 4.815, 18.365], [5.465, 3.088, 18.966], [4.12, 7.057, 18.584], [3.626, 2.209, 18.259], [8.415, 6.46, 24.127], [4.911, 7.708, 22.549], [1.415, 10.24, 22.735], [7.508, 2.646, 19.459], [3.164, 2.501, 24.511], [8.41, 2.461, 22.551], [2.249, 6.907, 19.322], [8.196, 8.024, 17.158], [6.667, 7.751, 24.505], [8.414, 1.209, 24.135], [4.916, 10.236, 22.748], [3.165, 3.869, 23.035], [10.46, 3.839, 20.814], [6.68, 9.388, 20.904], [4.721, 8.934, 18.549], [7.51, 6.184, 16.54], [6.664, 9.123, 23.033], [10.164, 9.125, 23.021], [6.533, 5.7, 14.932], [4.921, 4.5, 20.263], [7.071, 1.637, 14.825], [4.915, 6.456, 24.132], [3.158, 7.754, 24.502], [10.157, 2.505, 24.513], [8.41, 7.711, 22.542], [3.274, 5.003, 16.248], [8.248, 7.761, 19.134], [10.166, 5.316, 24.555], [4.914, 4.984, 22.742], [6.657, 0.689, 19.067], [10.165, 7.756, 24.492], [4.838, 9.99, 20.189], [4.911, 2.457, 22.552], [3.163, 9.122, 23.027], [2.242, 4.307, 14.533], [9.854, 7.722, 16.286], [10.554, 6.466, 20.384], [5.481, 6.294, 19.765], [1.401, 4.849, 19.702], [10.166, 0.061, 24.553], [6.665, 5.309, 24.555], [9.949, 9.13, 20.931], [7.99, 2.413, 17.481], [8.342, 9.872, 19.86], [3.16, 0.059, 24.556], [5.347, 7.294, 14.395], [8.414, 4.988, 22.74], [1.417, 7.71, 22.538], [6.662, 2.502, 24.506], [10.163, 3.873, 23.036], [6.812, 4.025, 20.93], [1.781, 2.822, 19.077], [0.823, 1.475, 20.396], [7.815, 6.389, 13.554], [9.378, 4.201, 16.86], [4.615, 6.694, 16.725], [6.619, 9.158, 16.379], [2.199, 8.756, 13.187], [1.959, 6.467, 16.042], [4.875, 8.61, 15.591], [3.529, 10.086, 12.705], [1.213, 10.14, 19.555], [3.1, 8.847, 15.957], [3.775, 1.091, 19.896], [0.485, 10.263, 15.421], [8.537, 5.991, 20.466], [2.338, 0.782, 17.364], [5.211, 8.827, 12.109], [1.124, 8.099, 15.132], [8.557, 9.988, 17.808], [5.019, 4.395, 15.343], [4.61, 2.119, 14.901], [9.782, 7.806, 12.649], [5.132, 1.302, 16.882], [8.072, 4.058, 14.849], [1.443, 1.255, 15.853], [4.897, 10.183, 14.495]]}, "run_times": ["melt and quench of 2 cells with the learned potential PET-MAD, 64 runs (169 atoms): 2,095 to 5,695 s each on 4 vCPUs (AMD EPYC, Intel Xeon).", "r²SCAN relaxation, 127 runs (169 atoms): 546 to 6,864 s each on 16 vCPUs (AMD EPYC, Intel Xeon).", "HSE06 single point, 4 runs (169 atoms): 672 to 1,962 s each on 16 vCPUs (AMD EPYC, Intel Xeon).", "r²SCAN relaxation, with no result as it passed its time limit: 21,604 s on 16 vCPUs (Intel Xeon)."]}